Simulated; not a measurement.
{"formula": "RbZnPuF6", "space_group": "Imma", "property": "effective masses", "method": {"name": "r²SCAN without spin–orbit coupling or phonons, as the bare bands' conductivity masses, averaged over each edge's carriers at 300 K", "program": "The DFT code and BoltzTraP2 26.3.1"}, "notes": ["A carrier's mass is the harmonic mean over directions.", "The distance to the next band is the least at one k-point, among the states within 0.1 eV of the edge.", "A density-of-states mass is that of one band with both spins which would hold as many carriers.", "The moments are held in their order, which a real crystal may have lost at 300 K. Another order, even of nearly the same energy, can halve or double a heavy mass.", "Values are capped at 50 mₑ. A heavier mass is only rough, and the interpolation's noise can make it far too light.", "In reality an actinide's 5f bands are much changed by spin–orbit coupling and by correlation, which are left out, so the figures for any edge that is made of them are only a rough guide.", "Coordinates of k are in the reciprocal axes of the conventional cell.", "The remaining notes are on the crystal's structure and ground state.", "A partly filled 5f shell has several states in r²SCAN, and a calculation can end in one that is up to 0.1 eV per atom above the lowest, with another gap and another ranking of the magnetic orders.", "r²SCAN puts the filled 5f levels of plutonium too high and the empty ones too low, so the real gap may be much wider than r²SCAN's, as it was by 1.5 to 2 eV in our tests of three dioxides.", "With spin–orbit coupling a gap in r²SCAN is usually too narrow, so it needn't be nearer the real one than the gap without.", "r²SCAN can choose the wrong magnetic order, or give one to a crystal that really has none."], "caution": "Some of these results are doubtful; see the notes after them.", "structure": {"cell": {"a": 7.351, "b": 7.795, "c": 10.231}, "sites": [["Rb", "4e", 0, 0.25, 0.5822], ["Zn", "4c", 0.25, 0.25, 0.25], ["Pu", "4a", 0, 0, 0], ["F", "4e", 0, 0.25, 0.1603], ["F", "4e", 0, 0.25, 0.8787], ["F", "16j", 0.2257, 0.0637, 0.3843]], "relaxed_in": "r²SCAN", "starting_structure": "a calculated one from the Alexandria database"}, "values": {"electron_mass_mₑ": "over 50", "electron_masses_by_direction_mₑ": {"along b": 34, "along a": "over 50", "along c": "over 50"}, "electron_density_of_states_mass_mₑ": 19, "effective_density_of_conduction_states_at_300_K_per_cm3": 2.1e+21, "conduction_bottom_at": "near k = (0, 0.31, 0)", "distance_to_the_next_conduction_band_of_its_spin_eV": 0.0, "distance_to_the_conduction_bottom_of_the_other_spin_eV": 1.22, "hole_mass_mₑ": "over 50", "hole_masses_by_direction_mₑ": {"along b": "over 50", "along a": "over 50", "along c": "over 50"}, "hole_density_of_states_mass_mₑ": 36, "effective_density_of_valence_states_at_300_K_per_cm3": 5.5e+21, "valence_top_at": "Γ", "distance_to_the_next_valence_band_of_its_spin_eV": 0.0, "distance_to_the_valence_top_of_the_other_spin_eV": 2.92}, "ground_state": {"method": "r²SCAN", "program": "dft", "energy_above_hull_meV_per_atom": 83, "magnetic_order": "ferromagnetic", "kind_of_order_is_decided_in_this_method": false}, "notes_on_the_results": {"notes": ["Electrons, whose edge lies at a point near k = (0, 0.31, 0): 33.9 mₑ along b, 87 along a and 180 along c, with a harmonic mean of 64. Their density-of-states mass, that of one band with both spins which would hold as many carriers as all their valleys do, is 18.9 mₑ. At the edge's own wavevector, the next band of its spin lies 0.07 eV higher. Among the states within 0.1 eV of the edge, that vertical distance falls to zero. The other spin's edge lies about 1.22 eV higher.", "The valence band comes within 0.02 eV of its top at a point near k = (0, 0.31, 0) too.", "Holes, whose edge lies at Γ: 270 mₑ along b, 670 along a and 910 along c, with a harmonic mean of 480. Their band comes within 0.02 eV of that edge at a point near k = (0, 0.31, 0), where the gap counts as direct. Their density-of-states mass, that of one band with both spins which would hold as many carriers as all their valleys do, is 36.2 mₑ. At the edge's own wavevector, the next band of its spin lies 0.01 eV lower. Among the states within 0.1 eV of the edge, that vertical distance falls to zero. The other spin's edge lies about 2.92 eV lower.", "The gap of these bands, 1.30 eV, is well under HSE06's, 3.93, so their edges may be other states than the real ones, or have other shapes.", "The remaining notes are on the crystal's structure and ground state.", "The ground state's moments on plutonium are the spins alone, without the orbital moments that spin–orbit coupling brings. The real moments on plutonium, and their order, may be quite different, or they may vanish.", "The magnetic order is undecided, since the lowest states are too close to rank with confidence."], "on_the_method": {"known_error": "We have no test on magnets or on bands as narrow as its electrons' and holes', whose masses depend strongly on the functional, and whose real carriers often hop as small polarons."}}, "run_times": {"this_property": ["r²SCAN single point with band energies, 5 runs (18 atoms, 144 k-points, spin-polarised): from 20 s (bands at 38 k-points) to 2.2 min (bands at 320 k-points) on 16 vCPUs, summing to 5.0 min.", "BoltzTraP2, band interpolation and Boltzmann transport (18 atoms, 10 bands, 98 irreducible k-points): 5 s on 4 vCPUs (AMD EPYC).", "Together these used 80 vCPU-minutes."]}}